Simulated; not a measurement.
{"material": "amorphous SiO₂/largely crystalline HfO₂ with an oxide layer of 75% P and 25% Pr", "family": "dipole layers between amorphous silica and largely crystalline hafnia", "design": {"dopant": "P", "codopant": "Pr", "share": 25}, "added_cations_1e14_per_cm2": {"P": 5.44, "Pr": 1.81}, "method": "Learned potentials made this structure. NEP89 quenched the two films, and PET-MAD relaxed them, and then, with every mass set to 25 u, melted the middle of the stack at 5000 K, held it at 3200 K for 4.5 ps, cooled it to 1400 K in 9 ps and then to 100 K, and relaxed it. r²SCAN in our DFT code at 500 eV (PAW, Γ point, dipole correction) then relaxed it for up to 12 steps, towards 0.12 eV/Å. Atoms tagged 0 stayed where the potentials put them, and those tagged 2 moved as one body. The undoped stacks' and crystalline oxides' values were calculated beforehand in our DFT code, with the same PAW files. A threshold shift is the vacuum step of a blank, which is the same stack with a layer of HfO₂, less this stack's. The learned potential is poor for open 4f shells, so it melted La in place of Pr, and only the DFT relaxation tells the two apart. There Pr is trivalent, with its 4f electrons held in the core, so their levels are left out of the gap. In trials with P alone, no chain of bonds joined the silica to the hafnia in 3 of 16 cells. The shift of such a cell is that of two separate faces with the oxide between them, and not of a bonded gate stack.", "check_against_measurements": "This method missed its check: for six elements, differences between mean shifts were 0.32 V off, where 0.25 was allowed and predicting no change gives 0.44. That supports a large change's direction, and not its size. The other quantities are unchecked. No measured shift was compared for P. No measured shift was compared for Pr.", "limits": "There is no silicon channel, gate metal or fixed charge, and the layer was put at the interface by hand. The potentials have no explicit long-range electrostatics. PET-MAD's energies favour large dipoles more than r²SCAN's do, so it probably exaggerates differences between layers. The slab's free faces can set its gap. The melt's height is fixed by an assumed volume for each oxide, which the added thickness mostly repeats.", "note": "This is one small glass. Its step scatters from glass to glass by 0.6 to 1.2 V, depending on the layer, so only the mean of many is a prediction. A state's shares are as our DFT code divides it among the atoms, and another division would give other shares.", "caution": "Some of these results are doubtful; see the notes after them.", "zero_of_the_shifts": "The blank only adds HfO₂ to HfO₂, which should shift nothing, yet its vacuum step lies 0.26 ± 0.05 V from that of the stack with no layer, for an unknown cause. So the zero of these shifts is unsure by about that much, and those from the blank were mostly more negative than the measured ones.", "threshold_shift_of_all_cells_V": {"mean": -0.481, "standard_error": 0.098, "cells": 127, "mean_from_the_stack_with_no_layer": -0.208}, "r2SCAN": {"vacuum_step_hafnia_less_silica_eV": -0.449, "slab_gap_eV": 3.983, "highest_filled_state_shares": {"O": 0.95, "Si": 0.0, "Hf": 0.05, "P": 0.0, "Pr": 0.0}, "lowest_empty_state_shares": {"O": 0.41, "Si": 0.0, "Hf": 0.58, "P": 0.0, "Pr": 0.01}, "threshold_shift_V": -0.89, "largest_force_left_eV_per_angstrom": 0.096, "dopants": {"P": {"effective_coordination_number": 3.86, "oxygen_bond_angstrom": 1.534, "share_of_its_oxygens_on_Si": 0.13, "share_of_its_oxygens_on_Hf": 0.65}, "Pr": {"effective_coordination_number": 5.18, "oxygen_bond_angstrom": 2.43, "share_of_its_oxygens_on_Si": 0.18, "share_of_its_oxygens_on_Hf": 0.55}}, "Si_O_Si_bridges": 46, "oxygens_on_one_Si": 4, "O_O_bonds": 0}, "structure_from_the_learned_potentials": {"cell_angstrom": [10.5, 10.5, 31.0], "elements": "O Si O O O O Si O O O Si O O O Si O O Si O Si O Si O O O Si O Si Si O Si Si O O O O Si O O O O O Si O O O O O Si Si Si Si O O O O O O O O Si O O Si Si Si O O Si O Si O Hf O O O Hf Hf Hf O O O Hf Hf O O O Hf Hf O O Hf O O O O Hf O O Hf Hf Hf O O O O O O Hf O Hf O O O O O Hf O Hf Hf O Hf O Hf O O O O O O Hf O Hf O O O O O Hf Hf O O O O P O O O O O O Pr O P O O P O O O O O O O O O P Pr P P", "tags": "10101111011001011011101010001011110111000010000100101010010000010110110022222221112212211212111112211222112221112121212121212121221122121211121111111111111111111111111111", "positions_angstrom": [[8.459, 2.096, 13.476], [9.276, 6.598, 9.192], [1.774, 10.418, 11.243], [2.996, 5.014, 5.475], [8.59, 5.643, 13.19], [6.464, 9.954, 10.752], [9.653, 5.625, 11.965], [10.48, 0.3, 13.205], [1.563, 6.036, 7.206], [8.957, 6.499, 10.78], [1.138, 0.968, 12.294], [9.256, 2.443, 7.76], [2.486, 1.594, 9.2], [6.031, 1.434, 14.078], [8.118, 1.306, 7.649], [8.712, 0.542, 11.308], [3.414, 6.076, 12.215], [5.619, 5.34, 8.746], [4.191, 0.421, 11.373], [2.987, 0.395, 10.266], [6.565, 3.971, 13.36], [3.418, 9.474, 7.729], [2.224, 1.684, 13.282], [8.483, 7.932, 8.674], [5.423, 9.522, 13.219], [4.455, 5.193, 6.178], [5.246, 6.572, 5.816], [1.819, 4.564, 6.542], [6.869, 2.43, 13.098], [4.248, 5.209, 7.836], [6.395, 10.317, 14.236], [0.621, 3.487, 10.649], [0.658, 5.982, 12.513], [9.781, 4.177, 11.257], [0.328, 7.123, 9.138], [4.691, 8.094, 11.19], [8.926, 0.591, 12.92], [1.966, 4.217, 11.155], [0.644, 3.569, 9.047], [4.739, 2.2, 7.892], [10.146, 8.079, 6.764], [4.772, 8.794, 7.153], [5.146, 9.598, 11.62], [6.522, 4.073, 8.227], [7.016, 1.912, 6.615], [3.622, 9.763, 9.332], [6.17, 6.789, 8.274], [6.634, 2.038, 11.538], [5.922, 2.996, 7.136], [5.887, 7.631, 6.9], [7.272, 0.843, 10.609], [8.675, 8.676, 7.248], [6.285, 9.914, 15.77], [8.685, 10.321, 7.297], [0.505, 2.036, 11.287], [0.257, 4.085, 6.439], [2.465, 3.141, 7.064], [8.221, 5.174, 17.096], [2.119, 8.528, 7.582], [7.323, 1.287, 9.063], [10.026, 3.853, 7.893], [3.101, 0.407, 6.996], [5.366, 3.873, 5.876], [4.833, 6.522, 11.567], [0.922, 7.451, 7.645], [7.012, 5.514, 13.549], [6.032, 6.412, 12.661], [9.201, 5.213, 8.293], [2.101, 5.18, 12.458], [5.259, 5.527, 10.321], [3.167, 1.871, 7.744], [7.318, 8.254, 6.41], [9.727, 2.381, 23.995], [8.372, 9.385, 25.456], [3.122, 5.881, 25.466], [8.372, 5.88, 25.457], [9.74, 5.88, 23.989], [7.07, 4.128, 25.095], [9.74, 9.382, 23.987], [3.554, 5.202, 19.53], [1.772, 7.495, 20.992], [4.476, 1.246, 19.261], [1.825, 7.631, 25.096], [7.077, 7.632, 25.087], [4.255, 5.934, 21.984], [8.314, 0.645, 23.505], [5.922, 2.383, 25.524], [7.626, 10.128, 17.314], [7.19, 8.005, 21.603], [3.064, 4.123, 23.514], [10.31, 6.992, 16.604], [1.817, 0.633, 25.103], [1.211, 0.887, 19.527], [4.338, 9.474, 21.807], [8.333, 7.244, 20.25], [7.599, 7.932, 17.669], [3.662, 7.684, 21.245], [0.67, 2.381, 25.525], [5.593, 4.129, 23.711], [3.736, 4.155, 21.276], [0.16, 10.025, 18.175], [4.488, 5.881, 23.993], [0.344, 4.129, 23.712], [5.932, 5.886, 25.515], [10.358, 8.257, 19.05], [9.552, 9.28, 21.786], [3.076, 7.633, 23.511], [5.592, 0.635, 23.711], [4.475, 2.382, 24.002], [2.007, 9.324, 17.453], [5.156, 0.71, 20.929], [8.942, 0.201, 19.223], [5.933, 9.38, 25.517], [3.123, 2.525, 15.476], [5.602, 7.633, 23.699], [7.632, 1.534, 16.832], [7.07, 0.634, 25.094], [9.71, 2.241, 21.774], [4.487, 9.383, 23.995], [5.673, 7.862, 18.381], [3.113, 2.384, 25.484], [10.37, 7.543, 20.982], [8.314, 4.122, 23.507], [10.11, 4.074, 21.022], [0.68, 5.885, 25.52], [1.671, 4.088, 20.873], [3.121, 9.384, 25.467], [4.32, 2.274, 21.856], [0.344, 0.636, 23.712], [3.062, 0.645, 23.516], [1.778, 4.839, 18.887], [3.554, 8.206, 19.166], [1.819, 4.128, 25.102], [8.364, 2.383, 25.474], [5.678, 7.483, 20.406], [0.354, 7.632, 23.702], [6.077, 9.773, 18.582], [8.327, 7.633, 23.502], [8.66, 0.593, 21.161], [9.104, 6.788, 18.23], [6.951, 9.923, 21.345], [0.68, 9.378, 25.518], [0.517, 1.513, 17.297], [9.865, 5.844, 21.945], [6.851, 3.387, 20.107], [2.41, 2.888, 18.374], [1.834, 6.609, 15.08], [2.117, 6.809, 17.653], [6.49, 3.165, 18.664], [0.614, 2.823, 14.814], [10.466, 5.721, 19.479], [9.257, 2.9, 16.259], [0.087, 3.18, 19.039], [6.758, 5.217, 16.492], [6.883, 5.996, 15.116], [2.398, 4.17, 13.717], [2.084, 2.794, 14.434], [8.223, 4.054, 20.232], [6.973, 1.926, 20.799], [5.847, 5.965, 17.436], [9.482, 9.798, 16.693], [1.024, 4.853, 16.863], [5.805, 4.192, 20.83], [4.185, 8.121, 16.888], [6.331, 3.823, 16.125], [7.932, 10.08, 13.688], [1.148, 6.299, 16.324], [5.048, 2.031, 17.199], [2.945, 8.193, 17.742], [1.12, 2.089, 18.604]]}, "structure_after_r2SCAN": {"cell_angstrom": [10.5, 10.5, 31.0], "elements": "O Si O O O O Si O O O Si O O O Si O O Si O Si O Si O O O Si O Si Si O Si Si O O O O Si O O O O O Si O O O O O Si Si Si Si O O O O O O O O Si O O Si Si Si O O Si O Si O Hf O O O Hf Hf Hf O O O Hf Hf O O O Hf Hf O O Hf O O O O Hf O O Hf Hf Hf O O O O O O Hf O Hf O O O O O Hf O Hf Hf O Hf O Hf O O O O O O Hf O Hf O O O O O Hf Hf O O O O P O O O O O O Pr O P O O P O O O O O O O O O P Pr P P", "tags": "10101111011001011011101010001011110111000010000100101010010000010110110022222221112212211212111112211222112221112121212121212121221122121211121111111111111111111111111111", "positions_angstrom": [[8.43, 2.135, 13.396], [9.276, 6.598, 9.192], [1.721, 10.382, 11.18], [2.996, 5.014, 5.475], [8.603, 5.643, 13.168], [6.412, 9.948, 10.718], [9.661, 5.621, 11.945], [10.44, 0.292, 13.177], [1.563, 6.036, 7.206], [8.955, 6.502, 10.771], [1.092, 0.93, 12.237], [9.256, 2.443, 7.76], [2.486, 1.594, 9.2], [5.982, 1.516, 14.018], [8.118, 1.306, 7.649], [8.665, 0.499, 11.311], [3.428, 6.082, 12.192], [5.619, 5.34, 8.746], [4.147, 0.431, 11.375], [2.962, 0.387, 10.257], [6.53, 4.034, 13.167], [3.418, 9.474, 7.729], [2.237, 1.631, 13.166], [8.483, 7.932, 8.674], [5.396, 9.564, 13.208], [4.455, 5.193, 6.178], [5.246, 6.572, 5.816], [1.819, 4.564, 6.542], [6.849, 2.483, 13.022], [4.248, 5.209, 7.836], [6.332, 10.396, 14.225], [0.617, 3.485, 10.648], [0.662, 5.971, 12.482], [9.771, 4.174, 11.237], [0.328, 7.123, 9.138], [4.629, 8.121, 11.17], [8.888, 0.606, 12.919], [1.958, 4.222, 11.141], [0.644, 3.569, 9.047], [4.739, 2.2, 7.892], [10.146, 8.079, 6.764], [4.772, 8.794, 7.153], [5.105, 9.611, 11.609], [6.522, 4.073, 8.227], [7.016, 1.912, 6.615], [3.622, 9.763, 9.332], [6.17, 6.789, 8.274], [6.596, 2.029, 11.484], [5.922, 2.996, 7.136], [5.887, 7.631, 6.9], [7.244, 0.822, 10.597], [8.675, 8.676, 7.248], [6.123, 10.118, 15.783], [8.685, 10.321, 7.297], [0.47, 2.019, 11.245], [0.257, 4.085, 6.439], [2.465, 3.141, 7.064], [8.287, 5.138, 16.854], [2.119, 8.528, 7.582], [7.323, 1.287, 9.063], [10.026, 3.853, 7.893], [3.101, 0.407, 6.996], [5.366, 3.873, 5.876], [4.823, 6.556, 11.534], [0.922, 7.451, 7.645], [7.007, 5.553, 13.44], [6.081, 6.506, 12.557], [9.201, 5.213, 8.293], [2.119, 5.19, 12.448], [5.236, 5.537, 10.305], [3.167, 1.871, 7.744], [7.318, 8.254, 6.41], [9.778, 2.138, 23.601], [8.423, 9.142, 25.062], [3.172, 5.638, 25.071], [8.422, 5.638, 25.063], [9.79, 5.637, 23.594], [7.121, 3.885, 24.7], [9.79, 9.139, 23.592], [3.587, 5.171, 19.27], [1.798, 7.002, 20.513], [4.374, 0.944, 18.748], [1.876, 7.388, 24.701], [7.128, 7.388, 24.692], [4.311, 5.664, 21.625], [8.364, 0.402, 23.111], [5.973, 2.14, 25.129], [7.744, 10.116, 17.236], [7.165, 7.726, 21.261], [3.114, 3.88, 23.12], [10.417, 6.909, 16.214], [1.868, 0.39, 24.708], [1.292, 0.851, 19.235], [4.343, 9.19, 21.385], [8.382, 7.176, 19.85], [7.593, 7.895, 17.278], [3.674, 7.364, 20.835], [0.72, 2.138, 25.131], [5.643, 3.886, 23.316], [3.74, 3.889, 20.915], [0.285, 9.953, 17.886], [4.538, 5.638, 23.599], [0.394, 3.886, 23.318], [5.982, 5.643, 25.121], [10.513, 8.174, 18.746], [9.701, 9.126, 21.427], [3.127, 7.39, 23.117], [5.642, 0.392, 23.316], [4.526, 2.14, 23.608], [2.095, 9.269, 17.06], [5.14, 0.386, 20.371], [9.025, 0.055, 18.938], [5.984, 9.137, 25.122], [3.11, 2.435, 15.35], [5.653, 7.39, 23.305], [7.83, 1.459, 16.63], [7.121, 0.391, 24.7], [9.713, 2.036, 21.403], [4.538, 9.14, 23.6], [5.733, 7.772, 18.081], [3.164, 2.141, 25.089], [10.414, 7.346, 20.644], [8.365, 3.879, 23.112], [10.062, 3.866, 20.626], [0.731, 5.642, 25.125], [1.639, 3.95, 20.509], [3.172, 9.141, 25.073], [4.335, 1.991, 21.395], [0.394, 0.392, 23.317], [3.113, 0.402, 23.122], [1.802, 4.855, 18.63], [3.581, 8.177, 18.836], [1.87, 3.885, 24.707], [8.415, 2.14, 25.08], [5.687, 7.216, 20.033], [0.405, 7.389, 23.308], [6.229, 9.638, 18.586], [8.378, 7.39, 23.107], [8.649, 0.369, 20.896], [9.184, 6.839, 17.847], [6.999, 9.63, 21.125], [0.73, 9.136, 25.124], [0.678, 1.414, 16.964], [9.821, 5.632, 21.546], [6.811, 3.133, 19.743], [2.47, 2.89, 18.126], [2.005, 6.516, 14.776], [2.188, 6.773, 17.329], [6.337, 2.978, 18.332], [0.616, 2.829, 14.607], [10.385, 5.608, 19.079], [9.394, 2.96, 16.211], [0.084, 3.068, 18.621], [6.803, 5.134, 16.31], [6.818, 6.014, 14.996], [2.49, 4.117, 13.632], [2.095, 2.751, 14.297], [8.209, 3.76, 19.794], [6.949, 1.642, 20.37], [5.902, 5.808, 17.316], [9.527, 9.635, 16.494], [1.144, 4.792, 16.56], [5.834, 3.951, 20.544], [4.28, 8.033, 16.564], [6.453, 3.745, 15.868], [7.881, 10.141, 13.739], [1.268, 6.226, 16.0], [5.073, 1.879, 16.742], [3.026, 8.146, 17.399], [1.219, 2.027, 18.282]]}, "notes_on_the_results": {"known_limit": "Where our DFT code holds a lanthanide's 4f shell in the core, it uses pslibrary's PAW files with an added f projector. That projector was set by agreement with VASP, so a repeat in VASP isn't wholly independent. "}, "run_times": ["melt and quench of 2 cells with the learned potential PET-MAD, 64 runs (170 atoms): 2,153 to 7,219 s each on 4 vCPUs (AMD EPYC, Intel Xeon).", "r²SCAN relaxation in our DFT code, 128 runs (170 atoms): 154 to 1,458 s each on 16 vCPUs (AMD EPYC, Intel Xeon).", "HSE06 single point in our DFT code, 4 runs (170 atoms): 589 to 889 s each on 16 vCPUs (AMD EPYC, Intel Xeon)."]}